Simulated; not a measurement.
{"formula": "MgIr4ZnGa2", "space_group": "P4/mmm", "property": "orbital make-up of the electronic states", "method": {"name": "r²SCAN, with Löwdin's projections of the states", "program": "our DFT code", "known_error": "In our tests on 61 crystals, our DFT code and VASP agreed within 0.05 eV on a centre and 1 point on a share nine times in ten, but another choice of orbitals often changes a share by 10 to 60% of itself, and typically moves a centre by 0.1 eV, or by 0.3 for an early metal's d and 0.7 for a metal's p."}, "notes": ["Our DFT code projects the states on free atoms' orbitals, made orthogonal by Löwdin's method, and our own script averages over energy, so counts and shares are approximate.", "A shell's centre is the mean energy of the middle 80% of its filled states, over all its element's atoms, and its marks are the means around their 10% and 90% points. Its count includes its share of the bonds, so a formally empty shell has one too.", "In our tests against measurement (in arXiv:1505.05245 and arXiv:2007.11150), r²SCAN put the d states of Zn and Cd 1.6 to 3.2 eV too high.", "Energies are from the Fermi level, and states are counted down to −12 eV, or −17 for Zn 3d, Ga 4s and Ga 4p. A shell may have gaps between its marks, so its centre is a mean and needn't be a level. Weight in a distant band can pull a mark far out, and the centre too.", "Densities of states are of both spins, and are converged to about 5%, except beside narrow peaks and in dips. Those at the Fermi level are averaged over about 0.1 eV, so beside a steep edge they take in its tail.", "The rest of the states lies in shells that aren't named, such as most elements' outer s, or in no orbital, as between the atoms. Most metals' empty p shells aren't projected on, so their neighbours' counts and shares take in part of that weight.", "These states are calculated without spin–orbit coupling, which would split Ir 5d."], "values": {"filled_shells": {"Ir 5d": {"electrons_per_atom": 8.3, "centre_eV": -2.63, "lower_mark_eV": -5.3, "upper_mark_eV": -0.8}, "Zn 3d": {"electrons_per_atom": 9.9, "centre_eV": -7.11, "lower_mark_eV": -7.4, "upper_mark_eV": -5.7}, "Ga 4s": {"electrons_per_atom": 1.2, "centre_eV": -7.77, "lower_mark_eV": -9.8, "upper_mark_eV": -3.5}, "Ga 4p": {"electrons_per_atom": 2.5, "centre_eV": -4.4, "lower_mark_eV": -7.6, "upper_mark_eV": -1.4}}, "states_at_the_fermi_level_per_eV_per_atom": 0.22, "mean_states_per_eV_per_atom_in_ranges_from_the_fermi_level": {"−1.5 to 0 eV": 0.87, "−0.3 to 0 eV": 0.26, "0 to 0.3 eV": 0.2, "0 to 1.5 eV": 0.17}, "shares_at_the_fermi_level_percent": {"Ir 5d": 66, "Ga 4p": 15, "Ga 4s": 3, "Zn 3d": 1, "the rest": 15}, "states_at_the_fermi_level_per_eV_per_atom_of_its_element": {"Ir 5d": 0.28, "Zn 3d": 0.02, "Ga 4s": 0.023, "Ga 4p": 0.13}}, "structure": {"cell": {"a": 4.275, "c": 6.05}, "sites": [["Mg", "1a", 0, 0, 0], ["Ir", "4i", 0, 0.5, 0.2553], ["Zn", "1d", 0.5, 0.5, 0.5], ["Ga", "1b", 0, 0, 0.5], ["Ga", "1c", 0.5, 0.5, 0]], "relaxed_in": "r²SCAN", "starting_structure": "a calculated one from the Open Quantum Materials Database"}, "ground_state": {"method": "r²SCAN", "program": "our DFT code", "energy_above_hull_meV_per_atom": 0, "magnetic_order": "none"}, "notes_on_the_results": {"notes": ["Within 1.5 eV of the Fermi level the density of states, per eV and atom and averaged over about 0.1 eV, is highest (1.31) at −1.35 eV. It stays above half of that from −2.78 to −0.48 eV, which reaches beyond those 1.5 eV. Within 1.5 eV of the Fermi level it is lowest (0.12) at +1.00 eV."]}, "run_times": {"this_property": ["Our DFT code, r²SCAN single point with density of states (8 atoms, 384 k-points, 2,475-point k-mesh for the density of states): 46 s on 4 vCPUs (AMD EPYC)."]}}